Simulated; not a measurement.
{"formula": "HfTa5C6", "space_group": "C2/m", "property": "optical response and colour of a metal", "method": {"name": "r²SCAN", "program": "dft", "known_error": "In our tests on 21 metals, its reflectance near 633 nm missed the measured one by 4 percentage points in the median, but by 19 to 28 in copper, TiN and AuAl₂, and in an earlier test by 38 in VN."}, "notes": ["The spectrum is that of independent particles, without local fields or spin–orbit coupling. The free electrons' damping isn't calculated, but taken as 0.1 eV. The transitions between bands are smeared by 0.1 eV, and their lifetimes, which would smooth peaks and dips, are left out.", "A reflectance is a flat surface's at normal incidence, and the colour is that of its mirror reflection in daylight. They and ε are means over polarisations. The film is free-standing and has that mean ε, and the sunlight is AM1.5G. The sphere is far smaller than the wavelength, and a value for a range is a mean over photon energy. The dip is the lowest clear local minimum from 390 to 750 nm, and its place is only rough.", "The lowest plasmon is taken as the first energy at which ε₁ rises through zero with an ε₂ under 2, or under 5 if that zero is sharp. The strongest peak of energy loss can lie far higher. Over 8 eV ε₁ often grazes zero, so the plasmon can be many eV wide, and another zero could have counted. Its energy hasn't been tested against measurement."], "values": {"unscreened_plasma_energy_of_free_electrons_eV": 6.77, "least_unscreened_plasma_energy_over_polarisations_eV": 6.42, "polarisation_of_plasmon_and_onset": "none, as they are those of the mean ε", "lowest_plasmon_eV": 23.68, "interband_onset_eV": null, "reflectance_percent": {"450 nm": 27, "550 nm": 49, "633 nm": 66, "650 nm": 67}, "permittivity_at_633_nm": {"ε1": -8.0, "ε2": 7.9}, "dip_in_reflectance": {"wavelength_nm": 420, "reflectance_percent": 26}, "interband_ε2": {"0.5 eV": 54, "0.75 eV": 17, "1 eV": 11, "1.25 eV": 12, "1.5 eV": 10, "2 eV": 6.9, "3 eV": 5.4, "5 eV": 17}, "plasmonic_quality_−ε1/ε2_at_633_nm": 1.0, "colour_CIELAB": {"L*": 76, "a*": 7, "b*": 28, "C*": 29}, "sunlight_absorbed_by_an_opaque_piece_percent": 34, "daylight_through_a_10_nm_film_percent": 52, "width_of_hyperbolic_range_eV": 0.0, "absorption_of_a_small_sphere_in_water_um2_per_um3": {"400 to 700 nm": 28, "700 to 1350 nm": 4.4}, "mean_interband_ε2_from_800_to_2500_nm": 16}, "structure": {"cell": {"a": 5.495, "b": 9.52, "c": 5.496, "beta": 109.46}, "sites": [["Hf", "2a", 0, 0, 0], ["Ta", "2d", 0, 0.5, 0.5], ["Ta", "4g", 0, 0.3332, 0], ["Ta", "4h", 0, 0.1658, 0.5], ["C", "4i", 0.2531, 0, 0.7494], ["C", "8j", 0.2472, 0.3317, 0.7463]], "relaxed_in": "r²SCAN", "starting_structure": "a calculated one from the Alexandria database"}, "ground_state": {"method": "r²SCAN", "program": "dft", "energy_above_hull_meV_per_atom": 0, "magnetic_order": "none"}, "notes_on_the_results": {"notes": ["The free electrons' plasma energy is 6.77 eV (7.0 at 52° from a, 6.9 along b and 6.4 at 33° from c). The mean ε₁ first rises through zero at 2.53 eV, but with an ε₂ of 5.5 that is too damped to count as a plasmon. The lowest zero that is sharp, or has little loss, is the plasmon at 23.68 eV.", "Up to 8 eV, the mean ε₂ of the transitions between bands has a local peak of 17 at 5.0 eV. It is already over 1 at 0.3 eV, the lowest energy that is looked at, so no onset is given. A clear window, in which it stays under 1 just above the plasmon, is looked for only where the plasmon lies under 5 eV.", "Between 0.5 and 5 eV, a small sphere of it in water absorbs with its most prominent peak at 2.32 eV, where its cross-section for each volume is 41 μm² per μm³ and ε is −2.4 + 5.8i. The sphere's plasmon needs ε₁ near −3.5 and a small ε₂.", "From 6.26 eV to 6.83 eV, ε₁ is negative for one polarisation and positive for another, and that is the widest of several such stretches. But to count as hyperbolic it has to be larger in size than ε₂ in both, and no such range is 0.05 eV wide. Within that stretch it comes nearest at 6.56 eV, where ε is −0.27 + 8.8i at 48° from c and 0.14 + 9.0i at 29° from a."]}, "run_times": {"this_property": ["r²SCAN single point with independent-particle optics (12 atoms, 8×8×8 k-mesh, 75 empty bands): 8.7 min on 16 vCPUs (AMD EPYC)."]}}